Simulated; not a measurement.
{"formula": "NiAgIn2", "space_group": "Imm2", "property": "relaxed structure and formation energy", "method": {"name": "r²SCAN", "program": "dft", "known_error": "On alloys and other crystals with few anions or none in our tests, it missed measured formation enthalpies by 0.05 eV per atom and volumes by 1.5% on average. Its competing phases and elements may have used any of our builds. Put on one zero, their energies agreed within 0.13 meV per atom in nine of ten, but about one magnetic run in fifty ended in another state."}, "notes": ["A learned potential took the relaxation's first steps, and DFT finished it. No distortion of lower symmetry was looked for, except any that an order of spins or orbitals brings, so the crystal may be unstable against one.", "The hull is built from a list of measured and predicted phases of these elements, in the same method. Most of those were relaxed by a learned potential and then loosely by DFT, which in a few left the potential's cell as it was.", "In our tests the cohesive energies of 22 transition metals missed by 0.4 eV per atom on average, and a compound carries its elements' errors in proportion.", "The states at the Fermi level are averaged over about 0.1 eV.", "A label such as In1 counts that element's sites, in the structure's order.", "The formation energy is relative to ferromagnetic fcc Ni, fcc Ag and tetragonal In.", "Our list of phases has no other structure of this formula, so none was compared."], "values": {"formation_energy_eV_per_atom": -0.059, "energy_above_hull_meV_per_atom": 102, "cohesive_energy_eV_per_atom": 3.14, "band_gap_eV": 0.0, "states_at_fermi_level_per_eV_per_atom": 0.47, "unenhanced_sommerfeld_coefficient_mJ_per_K2_per_mol_of_atoms": 1.11, "density_g_per_cm3": 8.74, "volume_Å3_per_atom": 18.82, "magnetic_order": "none", "dimensions_of_bonding": 3, "is_polar": true, "nearest_neighbours_Å": {"Ni–In": 2.62, "Ni–Ag": 2.75}, "neighbours": {"Ni": "6 In (4 at 2.62 and 2 at 2.67 Å), 2 Ag at 2.75 Å and 2 Ni at 2.93 Å", "Ag": "2 Ni at 2.75 Å, 2 Ag at 2.93 Å and 6 In (4 at 2.96 and 2 at 3.00 Å)", "In1": "4 Ni at 2.62 Å, 4 In (2 at 2.93 and 2 at 3.29 Å) and 2 Ag at 3.00 Å", "In2": "2 Ni at 2.67 Å, 4 In (2 at 2.93 and 2 at 3.29 Å) and 4 Ag at 2.96 Å"}, "lowest_mixture_of_other_formulas": [{"formula": "Ni2In3", "space_group": "P-3m1", "share_of_atoms": 0.625, "formation_energy_eV_per_atom": -0.223, "structure_is_from": "the Materials Project"}, {"formula": "Ag3In", "space_group": "Pmmn", "share_of_atoms": 0.3, "formation_energy_eV_per_atom": -0.054, "structure_is_by_analogy": true}, {"formula": "AgIn2", "space_group": "Fm-3m", "share_of_atoms": 0.075, "formation_energy_eV_per_atom": -0.066, "structure_is_by_analogy": true}], "energy_above_that_mixture_meV_per_atom": 102}, "structure": {"cell": {"a": 2.928, "b": 4.315, "c": 11.922}, "sites": [["Ni", "2a", 0, 0, 0], ["Ag", "2b", 0, 0.5, 0.3044], ["In", "2a", 0, 0, 0.4787], ["In", "2b", 0, 0.5, 0.6873]], "relaxed_in": "r²SCAN", "before_relaxation": {"source": "a calculated one from the Alexandria database", "space_group": "Imm2", "cell": {"a": 3.001, "b": 4.398, "c": 11.763}, "sites": [["Ni", "2a", 0, 0, 0], ["Ag", "2b", 0, 0.5, 0.3019], ["In", "2a", 0, 0, 0.4801], ["In", "2b", 0, 0.5, 0.6904]]}}, "notes_on_the_results": {"notes": ["The AgIn₂ in the mixture lies 19 meV per atom below a measured form, which is in space group I4/mcm (COD 1509415).", "No lower state came from starting with parallel or opposed spins."]}, "run_times": {"relaxation_and_ground_state": ["The learned potential PET-OMat, first guess at the structure, which DFT may not use (4 atoms): 10 s on 4 vCPUs (AMD EPYC).", "r²SCAN single point, 10 runs: from 11 s (4 atoms, 384 k-points, light settings) to 62 s (8 atoms, 240 k-points, spin-polarised, light settings) on 4 vCPUs (Intel Xeon), summing to 5.5 min.", "r²SCAN relaxation (4 atoms, 480 k-points, 8 steps): 37 s on 4 vCPUs (Intel Xeon).", "r²SCAN relaxation (4 atoms, 3,072 k-points, 8 steps): 35 s on 16 vCPUs (Intel Xeon).", "r²SCAN single point with band energies (4 atoms, 800 k-points, bands at 485 k-points): 55 s on 4 vCPUs (Intel Xeon).", "Together these used 38 vCPU-minutes."]}}